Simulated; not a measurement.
{"formula": "Ba4BiScTi4O15", "space_group": "Cmmm", "property": "elastic stiffness", "method": {"name": "r²SCAN, from the stresses under small strains with the atoms relaxed, at 0 K", "program": "dft", "known_error": "In our tests of r²SCAN on semiconductors and insulators without moments, the bulk modulus was typically 6% from the measured one (167 crystals), and the shear modulus 4%, mostly too high (57)."}, "notes": ["The values leave out spin–orbit coupling.", "The remaining notes are on the crystal's structure and ground state.", "With spin–orbit coupling a gap in r²SCAN is usually too narrow, so it needn't be nearer the real one than the gap without."], "caution": "Some of these results are doubtful; see the notes after them.", "structure": {"cell": {"a": 5.685, "b": 28.191, "c": 4.002}, "sites": [["Ba", "4i", 0, 0.2001, 0], ["Ba", "4i", 0, 0.3998, 0], ["Bi", "2a", 0, 0, 0], ["Sc", "2c", 0.5, 0, 0.5], ["Ti", "4j", 0, 0.0996, 0.5], ["Ti", "4j", 0, 0.3, 0.5], ["O", "2b", 0.5, 0, 0], ["O", "4f", 0.25, 0.25, 0.5], ["O", "4i", 0, 0.0979, 0], ["O", "4i", 0, 0.2999, 0], ["O", "8q", 0.2292, 0.0499, 0.5], ["O", "8q", 0.2476, 0.35, 0.5]], "relaxed_in": "r²SCAN", "starting_structure": "a calculated one from the Alexandria database"}, "values": {"bulk_modulus_GPa": null, "shear_modulus_GPa": null, "young_modulus_GPa": null, "poisson_ratio": null, "elastically_stable": null, "elastic_constants_GPa": null, "density_g_per_cm3": 6.39}, "ground_state": {"method": "r²SCAN", "program": "dft", "energy_above_hull_meV_per_atom": 55, "magnetic_order": "none"}, "notes_on_the_results": {"notes": ["A strain of about 1% moves atoms by up to 0.30 Å, too far for the stresses to be taken as linear in it, so there are no reliable elastic constants. The crystal is very soft along that motion, or unstable. Atoms of the site O5, counting that element's sites in the structure's order, move furthest, one of them roughly along [2−10], under the strain ε₃ = +1%, ε₆ = −1.5% (x along a and y in the plane of a and b).", "A linear fit to the stresses all the same gives, in GPa, C₁₁ = 316, C₁₂ = 91.7, C₁₃ = 109, C₂₂ = 324, C₂₃ = 115, C₃₃ = 301, C₄₄ = 91.2, C₅₅ = 116, C₆₆ = 31.6 (atoms relaxed under strains of about 1%, x along a and y in the plane of a and b). Hill's mean of those gives a bulk modulus of 175 GPa and a shear modulus of 80.1 GPa. These numbers may be far off, and don't count as results.", "The remaining notes are on the crystal's structure and ground state.", "Without spin–orbit coupling, a wide gap in r²SCAN of an oxide of Bi is typically within about 10% of the measured edge of absorption."]}, "run_times": {"this_property": ["r²SCAN relaxation in a fixed cell for the elastic constants, 6 runs (25 atoms, 50 k-points): from 26 s (5 steps) to 1.9 min (11 steps) on 16 vCPUs, summing to 6.8 min."]}}